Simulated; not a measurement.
{"material": "amorphous Si₇₂Y₂₈ oxynitride with 54% N", "family": "silicate glasses and oxynitrides", "design": {"base": "Si", "second": "Y", "second_percent": 28, "third": null, "third_percent": 0, "fourth": null, "fourth_percent": 0, "nitrogen": 54}, "nominal_atomic_percent": {"N": 32.09, "O": 27.34, "Si": 29.21, "Y": 11.36}, "method": "The learned potential PET-MAD-S 1.6 cooled 6 melts of about 96 atoms (starting temperature 3400 to 4400 K) at 74 to 97 K/ps, with its pressure corrected to DFT's, to 45% of their starting temperature, and then to 300 K in a few ps. r²SCAN+rVV10 then relaxed each glass's atoms and volume at 0 K. Springs kept the hot anions from pairing. So fast a quench leaves more disorder than a real glass has, and the composition may really crystallise or unmix. VASP then calculated the cells in r²SCAN+rVV10 at one k-point, without spin. A cell counts as relaxed if no force is over 0.15 eV/Å. A learned potential proposes how the ions follow a strain or a field, and directions in which it slides are pinned. That can leave one cell's modulus a fifth too high. The moduli are Voigt's averages, an upper bound. Neighbours are counted within 1.32 times the cation's usual distance to its three nearest anions, and their means are over the cations. The mean bond length averages each kind of bond's median. The formation energy is from the elements' crystals and molecules, whose runs had their own cutoff and k-meshes, with no correction. The electrons' responses are plain r²SCAN's. The spectrum is of independent electrons on a finer mesh, with the empty bands raised by HSE06's shift. Tauc's line is fitted where α is 30,000 to 200,000 per cm, and no gap is given where it ends well below the cells' lowest transitions. The index is at 633 nm, from ε∞ in a finite field, with that spectrum's dispersion.", "check_against_measurements": {"summary": "Against measurements on dense films and bulk glasses of oxides and oxynitrides, this method's mean error, and its root-mean-square error in a change, were: density 1% low and 5% (45 cases); Young's modulus 18% low and 21% (29 cases); index 1% high and 3% (34 cases); dielectric constant κ 3% low and 37% (76 cases); Tauc gap 13% low and 23% (31 cases, and 1 with no value). Over amorphous materials of all sorts, they were 1% high and 2% for 50 bond lengths, and 1% high and 13% for 53 coordination numbers. No formation energy or thermal conductivity was compared.", "properties": {"density": {"bar": "met", "least_change_taken_as_resolved": "12%"}, "Young's modulus": {"bar": "missed, with an error in a change of 21% (23% among films), against a bar of 11% and 64% for predicting no change", "least_change_taken_as_resolved": "26%"}, "refractive index": {"bar": "missed, with an error in a change of 4.1% among films, against a bar of 3.5% and 19% for predicting no change", "least_change_taken_as_resolved": "7%"}, "dielectric constant κ": {"bar": "missed, with an error in a change of 37% (45% among films), against a bar of 15% and 90% for predicting no change", "least_change_taken_as_resolved": "45%"}, "Tauc gap": {"bar": "missed, with an error in a change of 23%, against a bar of 9% and 39% for predicting no change", "least_change_taken_as_resolved": "26%"}, "mean bond length": {"bar": "missed, with an error in a change of 2.7% among films, against a bar of 2% and 22% for predicting no change", "least_change_taken_as_resolved": "4%"}, "mean coordination number": {"bar": "missed, with an error in a change of 13% (15% among films), against a bar of 10% and 69% for predicting no change", "least_change_taken_as_resolved": "17%"}}}, "density_g_per_cm3": {"mean": 3.693, "standard_error": 0.028, "cells": 6}, "youngs_modulus_gpa": {"mean": 156.059, "standard_error": 5.814, "cells": 6}, "refractive_index": {"mean": 1.966, "standard_error": 0.005, "cells": 4}, "static_dielectric_constant": {"mean": 11.606, "standard_error": 0.338, "cells": 4}, "tauc_gap_ev": {"mean": 4.424, "standard_error": 0.065, "cells": 4}, "mean_coordination": {"mean": 4.732, "standard_error": 0.039, "cells": 6}, "mean_bond_length_angstrom": {"mean": 1.969, "standard_error": 0.009, "cells": 6}, "formation_energy_ev_per_atom": {"mean": -2.161, "standard_error": 0.01, "cells": 6}, "reuss_lower_bound_on_youngs_modulus_gpa": 149.085, "neighbours": {"N": {"Si": {"number": 2.339, "median_distance_angstrom": 1.724}, "Y": {"number": 1.14, "median_distance_angstrom": 2.417}}, "O": {"Si": {"number": 1.538, "median_distance_angstrom": 1.656}, "Y": {"number": 1.405, "median_distance_angstrom": 2.363}}, "Si": {"N": {"number": 2.574, "median_distance_angstrom": 1.724}, "O": {"number": 1.438, "median_distance_angstrom": 1.656}}, "Y": {"N": {"number": 3.212, "median_distance_angstrom": 2.417}, "O": {"number": 3.364, "median_distance_angstrom": 2.363}}}, "spectrum": {"note": "Near and below the gap it includes the defect states that so fast a quench leaves.", "photon_energy_ev": [3.4, 3.9, 4.4, 4.9, 5.4, 5.9, 6.4, 6.9, 7.4], "epsilon_2": [0.0, 0.002, 0.029, 0.163, 0.479, 0.946, 1.541, 2.154, 2.736]}, "notes_on_the_results": {"remarks": ["HSE06's highest filled and lowest empty levels at Γ, which may be a defect's, lie 3.71, 4.24, 4.21, 4.24 eV apart in the cells. It puts the six levels on each side of the gap 0.95 eV further apart, on average, than r²SCAN does.", "Tauc's line is fitted to the cells' mean r²SCAN spectrum of independent electrons, raised by that much, where α is 30,000 to 200,000 cm⁻¹. α first reaches 10,000 cm⁻¹ at 4.70 eV and 100,000 cm⁻¹ at 5.80 eV.", "The cells' own indices are 1.953, 1.975, 1.964, 1.972, and those cells' mean density is 3.728 g/cm³."]}, "run_times": ["melt and quench on the learned potential PET-MAD-S 1.6 (with VASP's single points, to correct its pressure), 6 runs (96 to 99 atoms): 6,123 to 7,367 s each on 4 vCPUs (AMD EPYC).", "r²SCAN+rVV10 relaxation in VASP, 6 runs (96 to 99 atoms): 255 to 548 s each on 16 vCPUs (AMD EPYC).", "r²SCAN response to a field in VASP, 4 runs (96 to 99 atoms): 688 to 2,614 s each on 16 vCPUs (AMD EPYC, Intel Xeon).", "r²SCAN+rVV10 force constants in VASP, 4 runs (96 to 99 atoms): 418 to 736 s each on 16 vCPUs (AMD EPYC).", "r²SCAN+rVV10 elastic constants in VASP, 6 runs (96 to 99 atoms): 535 to 1,932 s each on 16 vCPUs (AMD EPYC, Intel Xeon).", "HSE06 levels in VASP, 4 runs (96 to 99 atoms): 118 to 226 s each on 16 vCPUs (AMD EPYC, Intel Xeon).", "r²SCAN optical spectrum in VASP, 4 runs (96 to 99 atoms): 369 to 1,067 s each on 16 vCPUs (AMD EPYC, Intel Xeon)."]}